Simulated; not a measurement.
{"title": "C in place of As, by its depth in GaAs(001)-c(4×4)α", "sort": "surface segregation", "process": "epitaxy on GaAs from the vapour, or its doping, pretreatment or contamination", "equation": "C (deep) + As (shallow) → C (shallow) + As (deep)", "surface": "GaAs(001)-c(4×4)α: blocks of three Ga–As dimers on a whole layer of As. It is clean.", "series": [{"series": "surface segregation, as the face changes (dopant: C; its sublattice: anion sites; crystal: GaAs; cover: none)", "what_changes": "the face", "here": "(001)-c(4×4)α"}, {"series": "surface segregation, as the dopant changes (its sublattice: anion sites; crystal: GaAs; face: (001)-c(4×4)α; cover: none)", "what_changes": "the dopant", "here": "C"}], "method": {"slab": "The slab has 14 atomic layers, and was built at the bulk's r²SCAN+rVV10 lattice constants. Its lowest two layers are held, as is the underside's ending of H on three dangling bonds in four. The top's reconstruction and cover were chosen, and weren't tested against others. The dopant was relaxed from the lattice's sites. No other form, such as an interstitial, was searched for. For this record DFT relaxed all but the 28 held atoms of the slab's 122 (Ga₅₁As₅₈CH₁₂), in a periodic cell of 11.30 by 11.30 Å at 90° (1.28 nm²) that is 32.5 Å high.", "dft": "Plane-wave PAW DFT in our DFT code, with a cutoff of 510 eV (around which the plane waves fade out), a 2×2 mesh of k-points shifted from Γ by 0.5 and 0.5 of a step, Gaussian smearing of 0.02 eV and a dipole correction. Structures were converged on r²SCAN+rVV10's own forces, to 0.03 eV/Å unless a doubt says otherwise, by our optimiser, in which a learned potential only chooses the next point. Each energy is then a single point with a search for lower electronic states, magnetic ones included. The values in HSE06-D3(BJ), rev-vdW-DF2 and RPBE are such single points on r²SCAN+rVV10's structures, and not those methods' own minima or saddles. RPBE has no dispersion term, so can put a state that dispersion binds, as it does a large adsorbed molecule, far too high.", "search": "Each slab was relaxed by DFT from the built lattice, with no search for rebuilt forms, so a lower form may exist.", "warnings": "The optimiser's points go through the program's interface for dynamics, which can warn of a trajectory's energy whenever the search jumps to an unrelated structure. A real change of electronic state at a given structure shows against its single point, and is then listed as a doubt."}, "known_errors": ["This sort of step missed our check against measurements. Against 6 measured segregation enthalpies on Si(001) and Ge(001), r²SCAN+rVV10 was off by 0.29 eV on average (53% of their mean size), and too low in 4. On the same structures the error was 0.30 eV (53%) in HSE06-D3(BJ), 0.26 eV (47%) in rev-vdW-DF2, 0.28 eV (51%) in RPBE. Of 9 differences over 0.3 eV between those cases, r²SCAN+rVV10 had the right sign in 8, and was off by 0.39 eV (72%) on average. The references are all one laboratory's, from growth that may not have reached equilibrium, and no compound was checked.", "On our structures, mostly of non-metals, VASP's single points repeated 133 of r²SCAN+rVV10's barriers to 0.008 eV on average (1% of their mean size), and 159 reaction energies to 0.012 eV (1%). A finer k-mesh moved such values by under 0.01 eV on average (under 1%), and by 0.17 eV at most.", "Segregation energies can depend more on the k-mesh than that average, where the dopant gives a carrier. A dopant can also give its carrier to the surface's own states, and its energy then needn't have levelled off by the deep reference's layer.", "Energies are electronic ones, extrapolated to no smearing, with no zero-point, thermal or entropy terms and no spin–orbit coupling. They hold for this slab and coverage, and the slab's size wasn't varied for this case."], "doubts": ["Some of these results are doubtful; see the notes after them."], "values": [{"quantity": "segregation energy to the top atomic layer", "definition": "The neutral slab's energy with the C atom there, less that with it in the eighth atomic layer, so it's negative where the shallower site is favoured. There is one C atom to 128 Å² of the face, so neither state is the dilute bulk's. Where a layer has several such sites, the lowest counts. A state whose carrier was spread out was also relaxed from the structure and moments of one in which it's trapped.", "eV": {"r²SCAN+rVV10": 0.28, "HSE06-D3(BJ)": 0.0, "rev-vdW-DF2": 0.6, "RPBE": 0.52}, "agreement": "The slab's 3 methods with dispersion span 0.60 eV, or 214% of r²SCAN+rVV10's value. RPBE, without dispersion, has the same sign as r²SCAN+rVV10."}, {"quantity": "segregation energy to the second atomic layer (a fourfold site)", "definition": "As for the value before, at this site.", "eV": {"r²SCAN+rVV10": -0.38, "HSE06-D3(BJ)": -0.63, "rev-vdW-DF2": -0.07, "RPBE": -0.15}, "agreement": "The slab's 3 methods with dispersion agree on the sign, and span 0.56 eV, or 147% of r²SCAN+rVV10's value. RPBE, without dispersion, has the same sign as r²SCAN+rVV10."}, {"quantity": "segregation energy to the second atomic layer (a fourfold site next to two anions)", "definition": "As for the value before, at this site.", "eV": {"r²SCAN+rVV10": 0.26, "HSE06-D3(BJ)": 0.16, "rev-vdW-DF2": 0.32, "RPBE": 0.3}, "agreement": "The slab's 3 methods with dispersion agree on the sign, and span 0.16 eV, or 62% of r²SCAN+rVV10's value. RPBE, without dispersion, has the same sign as r²SCAN+rVV10."}, {"quantity": "segregation energy to the second atomic layer (a threefold site)", "definition": "As for the value before, at this site.", "eV": {"r²SCAN+rVV10": 0.36, "HSE06-D3(BJ)": 0.16, "rev-vdW-DF2": 0.72, "RPBE": 0.56}, "agreement": "The slab's 3 methods with dispersion agree on the sign, and span 0.56 eV, or 156% of r²SCAN+rVV10's value. RPBE, without dispersion, has the same sign as r²SCAN+rVV10."}, {"quantity": "segregation energy to the second atomic layer (a threefold site next to one anion)", "definition": "As for the value before, at this site.", "eV": {"r²SCAN+rVV10": 0.12, "HSE06-D3(BJ)": -0.12, "rev-vdW-DF2": 0.43, "RPBE": 0.32}, "agreement": "The slab's 3 methods with dispersion disagree on the sign, and span 0.55 eV, or 458% of r²SCAN+rVV10's value. RPBE, without dispersion, has the same sign as r²SCAN+rVV10."}, {"quantity": "segregation energy to the fourth atomic layer", "definition": "As for the value before, at this site.", "eV": {"r²SCAN+rVV10": -0.32, "HSE06-D3(BJ)": -0.34, "rev-vdW-DF2": -0.27, "RPBE": -0.29}, "agreement": "The slab's 3 methods with dispersion agree on the sign, and span 0.07 eV, or 22% of r²SCAN+rVV10's value. RPBE, without dispersion, has the same sign as r²SCAN+rVV10."}, {"quantity": "segregation energy to the sixth atomic layer", "definition": "As for the value before, at this site.", "eV": {"r²SCAN+rVV10": 0.02, "HSE06-D3(BJ)": 0.03, "rev-vdW-DF2": 0.01, "RPBE": -0.01}, "agreement": "The slab's 3 methods with dispersion agree on the sign, and span 0.02 eV."}], "notes": ["HSE06-D3(BJ)'s values are less sure, since the program warned of the state “C in the second atomic layer (a fourfold site next to two anions)” and the state “C in the eighth atomic layer” (gap may close).", "In HSE06-D3(BJ) the total moment of the state “C in the fourth atomic layer” and the state “C in the sixth atomic layer” doesn't fit the number of electrons, since levels are partly filled over the k-points. A state with a gap may lie lower in that method."], "states": {"about": "All of these are r²SCAN+rVV10's, unless a key names another method. An atom's number is its place in the cell, and a bonded neighbour is any atom within about 1.3 times the sum of the covalent radii, which at a saddle can be a mere contact. Bader's charges are left out where their basins were doubtful, and on a slab with covalent bonds between like atoms, where their signs can mislead. Löwdin's are on another scale, and are too positive by the electrons that their orbitals miss, as their mean shows. Atoms' moments are Hirshfeld's. A slab's gap and edges are those of the whole thin slab at its k-points, surface states and underside included, so they aren't the material's own. Those points omit Γ, so they can overstate even the slab's gap, and serve only to compare states. The dipole is the whole cell's, and is positive where its positive end is on top.", "each": [{"state": "C in the top atomic layer", "formula": "Ga₅₁As₅₈CH₁₂", "forms_relaxed_by_dft": 2, "bonded_neighbours_Å": {"C1": "As14 1.93, As7 1.93, Ga5 1.99"}, "loewdin_charges_e": {"C1": -0.59, "mean of all atoms": 0.02}, "moments_muB": {"cell": 1.0, "C1": 0.43, "As7": 0.15}, "gap_eV": {"r²SCAN+rVV10": 0.69, "HSE06-D3(BJ)": 1.09}, "band_edges_from_the_vacuum_eV": {"r²SCAN+rVV10": {"highest_filled": -4.82, "lowest_empty": -4.13}, "HSE06-D3(BJ)": {"highest_filled": -4.98, "lowest_empty": -3.89}}, "dipole_e_Å": -0.17, "positions_Å": "C1 5.14 -0.76 24.36; Ga5 3.60 -2.02 24.46; As7 4.41 1.02 24.16; As14 6.83 -1.44 23.71"}, {"state": "C in the second atomic layer (a fourfold site)", "formula": "Ga₅₁As₅₈CH₁₂", "forms_relaxed_by_dft": 1, "bonded_neighbours_Å": {"C10": "Ga4 1.96, Ga2 1.99, Ga18 2.01, Ga20 2.08"}, "loewdin_charges_e": {"C10": -0.79, "mean of all atoms": 0.02}, "moments_muB": {"cell": 1.0, "As7": 0.57}, "gap_eV": {"r²SCAN+rVV10": 0.36, "HSE06-D3(BJ)": 0.73}, "band_edges_from_the_vacuum_eV": {"r²SCAN+rVV10": {"highest_filled": -5.02, "lowest_empty": -4.67}, "HSE06-D3(BJ)": {"highest_filled": -5.19, "lowest_empty": -4.46}}, "dipole_e_Å": -0.22, "positions_Å": "Ga2 8.85 3.57 24.36; Ga4 6.51 6.03 24.38; C10 7.20 4.38 23.59; Ga18 5.96 3.09 22.67; Ga20 8.32 5.46 22.22"}, {"state": "C in the second atomic layer (a fourfold site next to two anions)", "formula": "Ga₅₁As₅₈CH₁₂", "forms_relaxed_by_dft": 1, "bonded_neighbours_Å": {"C12": "Ga20 2.03, Ga21 2.06, As6 2.06, As3 2.07"}, "loewdin_charges_e": {"C12": -0.64, "mean of all atoms": 0.02}, "moments_muB": {"cell": 0.96, "As13": 0.22}, "gap_eV": {"r²SCAN+rVV10": 0.04, "HSE06-D3(BJ)": 0.12}, "band_edges_from_the_vacuum_eV": {"HSE06-D3(BJ)": {"highest_filled": -5.23, "lowest_empty": -5.11}}, "dipole_e_Å": -0.33, "positions_Å": "As3 10.60 5.64 24.94; As6 8.41 7.91 24.92; C12 9.69 6.95 23.62; Ga20 8.60 5.75 22.40; Ga21 11.06 8.21 22.73"}, {"state": "C in the second atomic layer (a threefold site)", "formula": "Ga₅₁As₅₈CH₁₂", "forms_relaxed_by_dft": 1, "bonded_neighbours_Å": {"C8": "Ga2 1.94, Ga16 1.97, Ga17 2.01"}, "loewdin_charges_e": {"C8": -0.6, "mean of all atoms": 0.02}, "moments_muB": {"cell": 1.0, "C8": 0.64}, "gap_eV": {"r²SCAN+rVV10": 0.82, "HSE06-D3(BJ)": 1.26}, "band_edges_from_the_vacuum_eV": {"r²SCAN+rVV10": {"highest_filled": -4.91, "lowest_empty": -4.09}, "HSE06-D3(BJ)": {"highest_filled": -5.08, "lowest_empty": -3.82}}, "dipole_e_Å": -0.13, "positions_Å": "Ga2 9.22 3.33 24.48; C8 9.73 1.74 23.49; Ga16 8.70 0.28 22.66; Ga17 11.23 2.64 22.51"}, {"state": "C in the second atomic layer (a threefold site next to one anion)", "formula": "Ga₅₁As₅₈CH₁₂", "forms_relaxed_by_dft": 1, "bonded_neighbours_Å": {"C7": "As1 1.92, Ga18 1.99, Ga15 2.01"}, "loewdin_charges_e": {"C7": -0.58, "mean of all atoms": 0.02}, "moments_muB": {"cell": 1.0, "C7": 0.54, "As14": 0.12}, "gap_eV": {"r²SCAN+rVV10": 0.74, "HSE06-D3(BJ)": 1.14}, "band_edges_from_the_vacuum_eV": {"r²SCAN+rVV10": {"highest_filled": -4.88, "lowest_empty": -4.14}, "HSE06-D3(BJ)": {"highest_filled": -5.05, "lowest_empty": -3.91}}, "dipole_e_Å": -0.12, "positions_Å": "As1 5.15 -0.18 24.88; C7 4.46 0.93 23.47; Ga15 2.83 0.13 22.60; Ga18 5.41 2.46 22.62"}, {"state": "C in the fourth atomic layer", "formula": "Ga₅₁As₅₈CH₁₂", "forms_relaxed_by_dft": 6, "bonded_neighbours_Å": {"C28": "Ga20 2.01, Ga22 2.01, Ga36 2.02, Ga38 2.02"}, "loewdin_charges_e": {"C28": -0.77, "mean of all atoms": 0.02}, "gap_eV": {"r²SCAN+rVV10": 0.0, "HSE06-D3(BJ)": 0.0}, "dipole_e_Å": -0.35, "positions_Å": "Ga20 8.15 5.79 22.02; Ga22 5.79 8.15 22.02; C28 6.99 6.99 20.90; Ga36 5.77 5.77 19.84; Ga38 8.21 8.21 19.85"}, {"state": "C in the sixth atomic layer", "formula": "Ga₅₁As₅₈CH₁₂", "forms_relaxed_by_dft": 3, "bonded_neighbours_Å": {"C42": "Ga50 2.03, Ga36 2.03, Ga52 2.03, Ga34 2.04"}, "loewdin_charges_e": {"C42": -0.75, "mean of all atoms": 0.02}, "gap_eV": {"r²SCAN+rVV10": 0.0, "HSE06-D3(BJ)": 0.0}, "dipole_e_Å": -0.28, "positions_Å": "Ga34 8.18 2.99 19.38; Ga36 5.78 5.31 19.38; C42 6.99 4.16 18.21; Ga50 5.83 2.99 17.03; Ga52 8.18 5.37 17.08"}, {"state": "C in the eighth atomic layer", "formula": "Ga₅₁As₅₈CH₁₂", "forms_relaxed_by_dft": 6, "bonded_neighbours_Å": {"C56": "Ga64 2.03, Ga48 2.03, Ga50 2.03, Ga66 2.03"}, "loewdin_charges_e": {"C56": -0.75, "mean of all atoms": 0.02}, "gap_eV": {"r²SCAN+rVV10": 0.0, "HSE06-D3(BJ)": 0.08}, "dipole_e_Å": -0.26, "positions_Å": "Ga48 8.19 0.19 16.56; Ga50 5.84 2.54 16.55; C56 7.02 1.37 15.38; Ga64 5.83 0.19 14.23; Ga66 8.21 2.55 14.23"}]}, "notes_on_the_results": {"doubts": ["In the deep reference the dopant's carrier is spread out, while with the dopant in some shallower sites it's trapped on one other atom. Those values include that trapping, which a hybrid tends to favour."]}, "run_times": ["r²SCAN+rVV10 relaxation in our DFT code, with the learned potential PET-MAD choosing the steps, 21 runs (122 atoms): 691 to 3,502 s each on 32 vCPUs (AMD EPYC, Intel Xeon).", "r²SCAN+rVV10 single point in our DFT code, with a search for lower electronic states, 21 runs (122 atoms): 197 to 1,668 s each on 32 vCPUs (AMD EPYC, AMD EPYC 9755, Intel Xeon).", "rev-vdW-DF2 single point in our DFT code, with a search for lower electronic states, 8 runs (122 atoms): 129 to 441 s each on 32 vCPUs (AMD EPYC, AMD EPYC 9755, Intel Xeon).", "RPBE single point in our DFT code, with a search for lower electronic states, 8 runs (122 atoms): 135 to 475 s each on 32 vCPUs (AMD EPYC, Intel Xeon).", "HSE06-D3(BJ) single point in our DFT code, with a search for lower electronic states, 8 runs (122 atoms): 38 to 73 s each on one H100."]}